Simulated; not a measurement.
{"what": "Modifying a surface, as before an etch: added I, on bare Ag(111)", "coverage": "3 I atoms in the cell, which is 3.5 per nm², or 1/4 for each (1×1) cell of the unreconstructed face", "series": "The coverage changes, through 1, 3, 4, 6, 9 and 12 in the cell.", "method": "Plane-wave PAW DFT in our DFT code, with a smooth cutoff centred on 570 eV, a shifted 4×4 mesh, a dipole correction, and Gaussian smearing of 0.2 eV, extrapolated to zero. Slabs and gases were relaxed in r²SCAN+rVV10. RPBE and rev-vdW-DF2 are single points on the r²SCAN+rVV10 structures and lattice, and of those only rev-vdW-DF2 has dispersion. The cell keeps the untreated lattice, so a modified layer can be strained. Energies have no zero-point, thermal or spin–orbit terms, and none is a barrier. Each slab's energy had a search for lower electronic states, spin-polarised ones included. Each gas is the lowest of a few shapes, in each functional's own lowest spin, which needn't be the measured ground state.", "starting_surface": "Ag₆₀, over 86.3 Å². The slab was cut from the bulk crystal, with 5 atomic layers. The lowest 2 are held at the bulk's places.", "search": "Basin hopping with short anneals, on the learned potentials PET-MAD-XS and PET-MAD-S (1.6), which have no spin, tried 10,395 structures, with the added atoms on the surface, in its bonds and beneath it. The lowest structures with other added elements were also tried here, first on a learned potential. The surface's own atoms could move, but none was added or lost. A structure didn't count if a molecule had come off, if two like added atoms had bonded, if one lay among the held atoms, or if it stood over 6 Å above the starting top. DFT calculated 16 of them and relaxed 9, with PET-MAD-S choosing the optimiser's steps. DFT ranked them without spin, apart from the few that had a search for lower states. The lowest in this cell needn't be the real surface's form, nor one that it can reach.", "known_errors": "This kind's check against measurements passed for structures, and missed for energies and levels. In r²SCAN+rVV10, 25 bond lengths of adatoms on metals, Si and Ge were off by a mean 1.3% (0.03 Å), and the commonest site was right in all 30 layers, though for I on Ni(100) the lowest structure was a rebuilt one, and not the measured overlayer. It overbound H, O, Cl and I on metals by a mean 12% of the bond to the free atom (0.41 eV in 14 cases, against a mark of 8%), and by 28% in the four with a halogen. On those 14, rev-vdW-DF2 erred by 12% and RPBE by 5%. They take the lowest calculated coverage, which can be below the measured one. In r²SCAN+rVV10, eight changes of a work function, ionisation energy or electron affinity were off by a mean 38% (0.51 eV, against a mark of 25%), and 11 of 12 measured signs were right. The largest error was 87% (2.6 eV), for O on diamond, where the search found a rebuilt layer that the real surface needn't have. Against nine measured enthalpies of reactions among main-group gases, the bare electronic energies were off by a mean 2% (0.16 eV) in r²SCAN+rVV10, 8% in RPBE, 5% in rev-vdW-DF2 and 2% in HSE06. Against four of tungsten's fluorides, which also lack spin–orbit coupling, r²SCAN+rVV10 overbound by a mean 7% (0.9 eV). Removal energies haven't been checked against measurements, and aren't etch rates. They can jump by several eV between coverages, with how well the hole heals. Of about 1,600 whose remaining atoms another calculation also reached, a fifth were over 10% lower with the rest in its lowest known form. RPBE's removal energies can be far below the others'. In one test each on Si, TiN and HfO₂, relaxing the slabs in RPBE at its own volume raised them by 1, 5 and 19% (up to 0.65 eV), which closed under a fifth of that difference. A second search, twice as hard and from another seed, ended over 0.05 eV a cell above or below the first in 3 of 78 plain overlayers, and in 33 of 76 rebuilt layers. Those 33 differed by a median 3% of the mean reaction energy (0.04 eV), and four by over 10%. On the same structures and one k-point, VASP differed from our DFT code by a mean 0.7% in both 173 reaction energies (0.01 eV) and 100 removal energies (0.03 eV). ", "lowest_structure_in_r²SCAN+rVV10": "The added atoms lie on the surface, and break none of its back bonds.", "reaction_energies_eV (negative is downhill)": [{"reaction": "1/2 I₂(g) → I(surface)", "mean_from_the_starting_surface": {"r²SCAN+rVV10": -1.87, "RPBE": -1.01, "rev-vdW-DF2": -1.55}, "methods_on_its_sign": "they agree", "mean_from_1_to_3_in_the_cell": {"r²SCAN+rVV10": -1.88, "RPBE": -1.06, "rev-vdW-DF2": -1.58}}, {"reaction": "I(g) → I(surface)", "mean_from_the_starting_surface": {"r²SCAN+rVV10": -2.91, "RPBE": -2.01, "rev-vdW-DF2": -2.67}, "methods_on_its_sign": "they agree"}, {"reaction": "HI(g) → I(surface) + 1/2 H₂(g)", "mean_from_the_starting_surface": {"r²SCAN+rVV10": -1.82, "RPBE": -0.98, "rev-vdW-DF2": -1.54}, "methods_on_its_sign": "they agree"}], "taking_off_an_atom": {"about": "The energy to take one atom of the surface into the gas, alone or with ligands from within 5 Å. PET-MAD-S ranked up to 12 unlike atoms that have enough within that reach, mostly with only their own and the nearest others, and DFT relaxed what the easiest of those left behind. That had no further search, so each value is an upper bound on its reaction's energy in this cell. A lone atom was taken from a modified site. Bonds and moves are net changes, since a like atom can drop into the hole. Only these products were tried.", "from_this_surface": [{"leaves_as": "Ag(g)", "its_unpaired_electrons_in_r²SCAN+rVV10": 1, "energy_eV": {"r²SCAN+rVV10": 3.56, "RPBE": 2.27, "rev-vdW-DF2": 3.13}, "methods_on_the_sign": "they agree", "bonds_cut": {"Ag–Ag": 9, "Ag–I": 1}, "net_bonds_gained_by_the_rest": {"Ag–I": 4}, "atoms_tried": 2, "largest_move_of_the_rest_Å": 1.79}, {"leaves_as": "AgI(g)", "its_unpaired_electrons_in_r²SCAN+rVV10": 0, "energy_eV": {"r²SCAN+rVV10": 3.93, "RPBE": 1.92, "rev-vdW-DF2": 3.34}, "methods_on_the_sign": "they agree", "bonds_cut": {"Ag–Ag": 9, "Ag–I": 2}, "its_ligands": "It had 1 of its 1 ligand already.", "atoms_tried": 3, "largest_move_of_the_rest_Å": 0.13}], "from_the_starting_surface": [{"leaves_as": "Ag(g)", "its_unpaired_electrons_in_r²SCAN+rVV10": 1, "energy_eV": {"r²SCAN+rVV10": 3.88, "RPBE": 2.57, "rev-vdW-DF2": 3.41}, "methods_on_the_sign": "they agree", "bonds_cut": {"Ag–Ag": 9}, "atoms_tried": 1, "largest_move_of_the_rest_Å": 0.06}]}, "the_modified_layer": {"about": "All in r²SCAN+rVV10, as means over each group. For the surface's own atoms, two numbers are the values before and after the modification. Bonds are judged by distance. A back bond joins two of the starting surface's atoms, other than H and terminal groups, and counts as broken once it's 25% longer or another atom has gone into it. ICOHP (more negative for a stronger covalent bond, and not a bond energy) and the bond order ICOBI come from our DFT code's own, still provisional projection, and compare only between bonds of the same elements. Bader's charges are left out where their basins are in doubt. Löwdin's depend on the projection, and show only trends.", "added_atoms": [{"atoms": "3 I, bonded to 3 Ag, in an fcc hollow", "height_over_those_Å": 2.32, "Bader_charge_e": -0.31, "Löwdin_charge_e": -0.39, "I–Ag": {"length_Å": 2.886, "ICOHP_eV": -0.94, "ICOBI": 0.18}}], "lowest_and_highest_added_atom_over_the_starting_top_Å": [2.32, 2.33], "mean_distance_to_the_nearest_like_added_atom_Å": {"I": 4.96}, "the_surface's_atoms": [{"atoms": "9 Ag, bonded to 1 I of the added atoms", "rise_Å": 0.0, "Bader_charge_e": [-0.02, 0.08], "change_of_Löwdin_charge_e": 0.13, "back_bonds_an_atom": {"before": 9.0, "kept": 9.0}, "kept_back_bonds": {"to": "Ag", "length_Å": [2.881, 2.886], "ICOHP_eV": [-0.62, -0.6], "ICOBI": [0.099, 0.091]}}], "broken_back_bonds_in_the_cell": 0}, "levels_eV": {"work_function_before_and_after": {"r²SCAN+rVV10": [4.5, 4.95], "RPBE": [4.26, 4.73], "rev-vdW-DF2": [4.74, 5.04]}, "its_change": {"r²SCAN+rVV10": 0.45, "RPBE": 0.47, "rev-vdW-DF2": 0.3}}, "other_structures": {"others_that_r²SCAN+rVV10_relaxed_to_within_0.01_to_0.2_eV_a_cell": 4, "some_with_other_sites_or_bonds (which needn't be the next lowest)": [{"r²SCAN+rVV10_energy_above_this_one_eV_a_cell": 0.06, "added_atoms": "3 I bonded to 3 Ag. Broken bonds of the surface's own: 24. New ones: 24."}]}, "structure": {"about": "Relaxed in r²SCAN+rVV10, in Cartesian Å, and without its 36 deepest atoms.", "cell": [[9.985, 0.0, 0.0], [-4.993, 8.648, 0.0], [0.0, 0.0, 29.0]], "added": ["I 4.96 5.72 13.72", "I 0.00 5.74 13.72", "I 7.47 1.44 13.72"], "others": ["Ag -0.78 1.42 11.41", "Ag -0.87 7.24 11.41", "Ag 4.12 4.25 11.40", "Ag -3.30 5.76 11.40", "Ag 4.14 7.23 11.39", "Ag 1.62 8.61 11.39", "Ag -0.85 4.27 11.39", "Ag 1.69 5.73 11.39", "Ag 6.61 2.89 11.39", "Ag -3.33 8.64 11.36", "Ag 1.66 2.84 11.36", "Ag 4.13 1.42 11.36", "Ag -1.69 5.74 9.07", "Ag 3.32 8.62 9.07", "Ag 0.83 7.19 9.06", "Ag 8.31 2.87 9.06", "Ag 5.82 4.30 9.06", "Ag 3.31 5.75 9.06", "Ag 0.79 1.42 9.04", "Ag -1.66 8.60 9.04", "Ag 3.33 2.89 9.04", "Ag 5.81 7.18 9.04", "Ag 5.82 1.42 9.04", "Ag 0.82 4.31 9.04"]}, "second_search": {"method": "A random sample of series was searched again, twice as hard and from another seed, with the same DFT. The rest of this record is the first search's.", "lowest_structure_in_r²SCAN+rVV10": "The added atoms lie on the surface, and break none of its back bonds.", "mean_energy_of 1/2 I₂(g) → I(surface), eV": {"r²SCAN+rVV10": -1.87, "RPBE": -1.01, "rev-vdW-DF2": -1.55}, "change_of_the_work_function_eV": {"r²SCAN+rVV10": 0.45, "RPBE": 0.46, "rev-vdW-DF2": 0.3}}, "second_code": {"method": "r²SCAN+rVV10 single points on the same structures, in our DFT code and in VASP (600 eV), in eV. Both use one k-point, so they compare the codes and aren't converged values.", "1/2 I₂(g) → I(surface)": {"our DFT code": -2.13, "VASP": -2.11}}, "run_times": ["r²SCAN+rVV10 relaxation of the starting surface in our DFT code, with other functionals' single points (60 atoms): 1,035 s on 16 vCPUs (AMD EPYC).", "r²SCAN+rVV10 relaxations of a gas in our DFT code, with other functionals' single points, 6 runs (1 to 2 atoms): 29 to 745 s each on 8 vCPUs (AMD EPYC).", "relaxations with the treatment undone, on the learned potential PET-MAD-S (1.6): 20 s on 32 vCPUs (AMD EPYC).", "r²SCAN+rVV10 relaxations of the surfaces that products leave behind, in our DFT code, with other functionals' single points, 2 runs (59 to 62 atoms): 558 to 2,361 s each on 32 vCPUs (AMD EPYC).", "basin hopping on the learned potentials PET-MAD-XS and PET-MAD-S (1.6), 4 runs (63 atoms): 519 to 1,482 s each on 16 vCPUs (AMD EPYC, Intel Xeon).", "r²SCAN+rVV10 relaxations of a coverage's candidates in our DFT code, with other functionals' single points, 2 runs (63 atoms): 2,617 to 3,164 s each on 32 vCPUs (AMD EPYC).", "relaxations with a learned potential, and not DFT, 3 runs (63 atoms): 1 s each on one shared H100.", "single point with r²SCAN+rVV10 in our DFT code, 2 runs (60 to 63 atoms): 101 to 131 s each on 16 vCPUs (AMD EPYC)."]}